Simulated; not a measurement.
{"formula": "ZnIrF6", "space_group": "P-31c", "property": "Bader charges", "method": {"name": "r²SCAN, with Bader's analysis of the density", "program": "our DFT code", "known_error": "In our tests on over 100 crystals, our DFT code's and VASP's mean charges of an element differed by 0.01 e in the median, and by about 0.3 e at most, in perchlorates, where our DFT code's match a calculation with all the electrons."}, "notes": ["A Bader charge is not an oxidation state: in a salt it's usually smaller, and in an alloy it also counts how the atoms share the space.", "Our own script averages the atoms' charges, and gives any maximum of the density on a bond between two like atoms of a non-metal or metalloid to those atoms.", "The values leave out spin–orbit coupling.", "The remaining notes are on the crystal's structure and ground state.", "With spin–orbit coupling a gap in r²SCAN is usually too narrow, so it needn't be nearer the real one than the gap without.", "The magnetic orders were compared without spin–orbit coupling, which is strong on Ir, and can change which is lowest.", "r²SCAN can choose the wrong magnetic order, or give one to a crystal that really has none."], "caution": "The crystal's structure or ground state is in some doubt; see the notes after the results.", "values": {"mean_charges_e": {"Zn": 1.57, "Ir": 2.2, "F": -0.63}, "mean_basin_volumes_Å3": {"Zn": 8.5, "Ir": 12.0, "F": 12.9}}, "structure": {"cell": {"a": 4.929, "c": 9.323}, "sites": [["Zn", "2c", "1/3", "2/3", 0.25], ["Ir", "2b", 0, 0, 0], ["F", "12i", 0.011, 0.3246, 0.1228]], "relaxed_in": "r²SCAN", "starting_structure": "a calculated one from the Alexandria database"}, "ground_state": {"method": "r²SCAN", "program": "our DFT code", "energy_above_hull_meV_per_atom": 6, "magnetic_order": "antiferromagnetic"}, "notes_on_the_results": {"notes": ["The remaining notes are on the crystal's structure and ground state.", "The crystal lies 6 meV per atom above another structure of this formula, one built by analogy with a form of ZnRhF₆, in space group R-3.", "Without a U, the gap in r²SCAN of a compound with moments on an open d shell can be several times too narrow.", "Spin–orbit coupling takes the ground state's largest spin moment from 0.52 to 0.30 μB."]}, "run_times": {"this_property": ["Our DFT code, r²SCAN single point with Bader charges (16 atoms, 256 k-points, spin-polarised): 17 s on 16 vCPUs (AMD EPYC)."]}}